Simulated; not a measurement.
{"formula": "SrPt2O6", "space_group": "P-31m", "property": "lattice thermal conductivity", "of": {"temperature_K": 300}, "method": {"name": "the phonons' Boltzmann equation with three-phonon, four-phonon and isotope scattering but none by electrons or spins, and wave-like tunnelling between branches, on forces from r²SCAN", "program": "The DFT code, phono3py 4.13 and FourPhonon 1.3, with our own scripts for the force constants", "known_error": "In our test on six metals, against the lattice's part in published calculations that have the electrons' scattering, three came within 15% and three were about 2 to 4 times too high, and four carbides and nitrides that we checked for their high values were 4 to 9 times too high."}, "notes": ["The crystal is taken as perfectly ordered, and any mixing of its elements on one kind of site, as in a solid solution, would usually lower the conductivity, and greatly if their masses differ widely.", "The conductivity is a mean over directions, for the perfect lattice as it is at 0 K, whether or not that survives to this temperature.", "The force constants were fitted to the forces in 50 randomly displaced supercells, without the long-range forces of Born charges, which need a gap.", "The forces are those of the antiferromagnetic state that was calculated, at 0 K. Heat that the spins carry is left out, and so is their scattering of phonons. That scattering would lower the lattice's part, above all where the spins are disordered.", "In r²SCAN the crystal has no gap, or one of under 0.1 eV. Heat that electrons carry, which is most of a good metal's, is left out, and so is their scattering of phonons. In our test, InAs, InSb and black phosphorus, whose calculated gaps are under 0.1 eV, came within 13% of their measured conductivities. Cu, TiC and θ-TaN came within 15% of the lattice's part in published calculations that have that scattering, but W was 4 times as high. Al was about 2 to 3.5 times as high as published even without it. TiN, HfN, TaC and NbC, which were checked for their high values, were 4 to 9 times as high as published lattice parts.", "The strongest bonds set the cubic forces' share, which says little of a loosely held atom.", "The carriers' medians are weighted by the heat that each mode carries, and that of the free path needn't be the product of the other two. These medians follow whichever modes still carry the heat, so more scattering can raise them.", "The carriers' speed along a direction is only its part that way, and the figures that name no direction are of the mean.", "Branches are counted from the lowest at each wavevector.", "The phonons' mesh has 1,089 wavevectors, and a listed mode's share of the heat is that of all its equivalent wavevectors together. The modes nearest Γ also stand for the longer waves that the mesh misses, so their shares, and those of the lowest frequencies, depend on the mesh.", "Tunnelling between branches is in the conductivity, and is left out of the shares of the heat and of the medians.", "The grains' walls are taken to scatter every phonon. The values by axis within one grain include tunnelling.", "The heat capacity and the diffusivity too are the vibrations' alone.", "The supercells' electrons are smeared by 0.2 eV, which weakens any anomaly that comes from the Fermi surface.", "Wavevectors q are in the reciprocal axes of the conventional cell.", "The values leave out spin–orbit coupling.", "The remaining notes are on the crystal's structure and ground state.", "Without a U, r²SCAN can turn an insulating oxide or halide with moments into a metal.", "The magnetic orders were compared without spin–orbit coupling, which is strong on Pt, and can change which is lowest.", "r²SCAN can give a metal moments that are too large, or that the real one lacks, and can choose the wrong order."], "caution": "Some of these results are doubtful; see the notes after them.", "values": {"conductivity_W_per_m_K": 7.3, "conductivity_by_axis_W_per_m_K": {"a": 9.4, "b": 9.4, "c": 3.1}, "isotopically_pure_conductivity_W_per_m_K": 7.3, "conductivity_in_100_nm_grains_W_per_m_K": 5.2, "conductivity_by_axis_within_one_100_nm_grain_W_per_m_K": {"a": 6.7, "b": 6.7, "c": 2.2}, "frequency_below_which_heat_is_carried_in_100_nm_grains_cm-1": {"50%": 70, "90%": 198}, "percent_of_heat_by_the_lowest_three_branches_in_100_nm_grains": 70, "lattice_thermal_diffusivity_mm2_per_s": 3.2, "isochoric_heat_capacity_MJ_per_m3_K": 2.25, "heat_carriers": {"median_free_path_nm": 24, "median_speed_km_per_s": 2.2, "median_lifetime_ps": 11, "percent_of_heat_capacity_that_carries_half_the_heat": 3.2}, "heat_carriers_along_the_best_direction": {"median_speed_km_per_s": 1.9, "median_lifetime_ps": 10, "percent_of_heat_capacity_that_carries_half_the_heat": 1.9}, "heat_carriers_along_the_worst_direction": {"median_speed_km_per_s": 1.2, "median_lifetime_ps": 16, "percent_of_heat_capacity_that_carries_half_the_heat": 0.83}, "frequency_below_which_heat_is_carried_cm-1": {"50%": 62, "90%": 181}, "percent_of_heat_by_frequency_cm-1": {"0 to 25": 7, "25 to 50": 28, "50 to 75": 28, "75 to 100": 14, "100 to 125": 4, "125 to 150": 5, "150 to 175": 2, "175 to 200": 4, "200 to 225": 2, "over 225": 5}, "percent_of_heat_by_branch": {"1": 20, "2": 24, "3": 34, "4": 2, "5": 2, "6": 2, "7 to 27": 16}, "modes_that_carry_the_most_heat": [{"branch": 3, "at": "q = (1/11, 0, 0)", "equivalent_wavevectors": 6, "frequency_cm-1": 35, "speed_km_per_s": 5.1, "lifetime_ps": 74, "percent_of_heat": 8.3}, {"branch": 3, "at": "q = (1/11, 0, 1/9)", "equivalent_wavevectors": 12, "frequency_cm-1": 42, "speed_km_per_s": 4.4, "lifetime_ps": 23, "percent_of_heat": 3.5}, {"branch": 1, "at": "q = (1/11, 0, 1/9)", "equivalent_wavevectors": 12, "frequency_cm-1": 20, "speed_km_per_s": 2.1, "lifetime_ps": 79, "percent_of_heat": 2.8}, {"branch": 3, "at": "q = (1/11, 1/11, 0)", "equivalent_wavevectors": 6, "frequency_cm-1": 59, "speed_km_per_s": 4.8, "lifetime_ps": 22, "percent_of_heat": 1.8}, {"branch": 3, "at": "q = (2/11, 0, 1/9)", "equivalent_wavevectors": 12, "frequency_cm-1": 70, "speed_km_per_s": 4.5, "lifetime_ps": 14, "percent_of_heat": 1.7}, {"branch": 3, "at": "q = (2/11, 0, 0)", "equivalent_wavevectors": 6, "frequency_cm-1": 68, "speed_km_per_s": 4.8, "lifetime_ps": 18, "percent_of_heat": 1.3}, {"branch": 3, "at": "q = (2/11, −1/11, 1/9)", "equivalent_wavevectors": 6, "frequency_cm-1": 65, "speed_km_per_s": 4.7, "lifetime_ps": 16, "percent_of_heat": 1.1}, {"branch": 2, "at": "q = (1/11, 1/11, 0)", "equivalent_wavevectors": 6, "frequency_cm-1": 27, "speed_km_per_s": 2.5, "lifetime_ps": 52, "percent_of_heat": 1.1}], "heat_capacity_weighted_anharmonic_linewidth_percent_of_frequency": 1.3, "cubic_forces_at_classical_thermal_displacements_percent_of_harmonic": 14, "four_phonon_percent_of_heat_carrying_phonons_scattering": 7, "tunnelling_percent_of_conductivity": 2}, "structure": {"cell": {"a": 5.247, "c": 5.334}, "sites": [["Sr", "1a", 0, 0, 0], ["Pt", "2d", "1/3", "2/3", 0.5], ["O", "6k", 0.3731, 0, 0.298]], "relaxed_in": "r²SCAN", "starting_structure": "a calculated one from the Alexandria database"}, "ground_state": {"method": "r²SCAN", "program": "dft", "energy_above_hull_meV_per_atom": 52, "magnetic_order": "antiferromagnetic"}, "notes_on_the_results": {"notes": ["The conductivity would be 7% higher without four-phonon scattering, and 2% lower in the relaxation-time approximation.", "Our own correction for the longest sound waves, which phono3py's mesh samples poorly, gives 8% of the conductivity.", "By the fitted force constants, the lowest optical mode at Γ is 120 cm⁻¹, moving the atoms mostly perpendicular to c, with 84% of its kinetic energy on Sr and 13% on Pt; and the lowest mode of the waves that double the cell, at L, is 38 cm⁻¹, moving the atoms mostly perpendicular to c, with 59% of its kinetic energy on Pt, 25% on Sr and 16% on O. Under 40 cm⁻¹ the fit can be off by tens of cm⁻¹, and can hide a weak instability. A mode can be low because its atoms are heavy, so these shares needn't show which atom is held most loosely.", "A separate calculation of its harmonic spectrum, by frozen waves, found no imaginary mode at its own wavevectors.", "The remaining notes are on the crystal's structure and ground state.", "Spin–orbit coupling takes the ground state's density of states at the Fermi level from 0.13 to 0.39 per eV per atom."]}, "run_times": {"this_property": ["Drawing of randomly displaced supercells: 2 s on 4 vCPUs (AMD EPYC).", "r²SCAN single point, 56 runs (spin-polarised): from 29 s (54 atoms, 20 k-points) to 3.7 min (90 atoms, 30 k-points) on 16 vCPUs (AMD EPYC), summing to 75 min.", "phono3py and FourPhonon, phonon Boltzmann transport with three-phonon scattering and randomly sampled four-phonon processes, after a fit of force constants to given forces (9 atoms, 1,089 three-phonon q-points): 3.5 min on 16 vCPUs (Intel Xeon).", "Together these used 21 vCPU-hours."]}}